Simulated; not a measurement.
{"formula": "Rh4BiSb12", "space_group": "Im-3", "property": "relaxed structure and formation energy", "method": {"name": "r²SCAN", "program": "our DFT code", "known_error": "On compounds other than oxides and halides in our tests, it missed measured formation enthalpies by 0.06 eV per atom and volumes by 1.6% on average. Its competing phases and elements may have used any of our builds. Put on one zero, their energies agreed within 0.13 meV per atom in nine of ten, but about one magnetic run in fifty ended in another state."}, "notes": ["A learned potential took the relaxation's first steps, and DFT finished it. No distortion of lower symmetry was looked for, except any that an order of spins or orbitals brings, so the crystal may be unstable against one.", "The values with spin–orbit coupling rest on a further run, with no atom moved. All the others leave it out. In our tests on six compounds, our DFT code and VASP differed by 0.01 eV per atom on average in the coupling's effect on the formation energy.", "The hull is built from a list of measured and predicted phases of these elements, in the same method. Most of those were relaxed by a learned potential and then loosely by DFT, which in a few left the potential's cell as it was.", "In our tests the cohesive energies of 22 transition metals missed by 0.4 eV per atom on average, and a compound carries its elements' errors in proportion.", "Without spin–orbit coupling, which lowers free atoms of Tl, Pb, Bi and Po, the cohesive energy is too high.", "The states at the Fermi level are averaged over about 0.1 eV.", "The formation energy is relative to fcc Rh, rhombohedral Bi and rhombohedral Sb.", "Our list of phases has no other structure of this formula, so none was compared."], "values": {"formation_energy_eV_per_atom": -0.33, "energy_above_hull_meV_per_atom": 87, "cohesive_energy_eV_per_atom": 3.54, "band_gap_eV": 0.0, "states_at_fermi_level_per_eV_per_atom": 0.26, "unenhanced_sommerfeld_coefficient_mJ_per_K2_per_mol_of_atoms": 0.62, "density_g_per_cm3": 8.38, "volume_Å3_per_atom": 24.26, "magnetic_order": "none", "list_of_orders": [{"order": "spins opposed in half of the Bi–Bi pairs at 8.12 Å (0.4 μB on Bi)", "energy_meV_per_magnetic_atom": -5.6}, {"order": "no moments", "energy_meV_per_magnetic_atom": 0}], "formation_energy_with_spin_orbit_eV_per_atom": -0.346, "band_gap_with_spin_orbit_eV": 0.0, "states_at_fermi_level_with_spin_orbit_per_eV_per_atom": 0.24, "dimensions_of_bonding": 3, "is_polar": false, "nearest_neighbours_Å": {"Rh–Sb": 2.64, "Bi–Sb": 3.47}, "neighbours": {"Rh": "6 Sb at 2.64 Å [octahedron, angles 86 to 94°]", "Bi": "12 Sb at 3.47 Å [distorted icosahedron]", "Sb": "2 Rh at 2.64 Å, 2 Sb at 2.88 and 3.06 Å and 1 Bi at 3.47 Å"}, "lowest_mixture_of_other_formulas": [{"formula": "RhSb3", "space_group": "Im-3", "share_of_atoms": 0.941, "formation_energy_eV_per_atom": -0.443, "structure_is_from": "the Materials Project"}, {"formula": "Bi", "share_of_atoms": 0.059}], "energy_above_that_mixture_meV_per_atom": 87}, "structure": {"cell": {"a": 9.379}, "sites": [["Rh", "8c", 0.25, 0.25, 0.25], ["Bi", "2a", 0, 0, 0], ["Sb", "24g", 0, 0.1535, 0.337]], "relaxed_in": "r²SCAN", "before_relaxation": {"source": "a calculated one from the Alexandria database", "space_group": "Im-3", "cell": {"a": 9.433}, "sites": [["Rh", "8c", 0.25, 0.25, 0.25], ["Bi", "2a", 0, 0, 0], ["Sb", "24g", 0, 0.1542, 0.3368]]}}, "notes_on_the_results": {"notes": ["This is the lowest state found from four collinear starts. The list's distances and energies, per Bi, are from rougher runs with fewer k-points, on the structure relaxed from parallel spins. With the two compared states relaxed and with the full k-points, none of them keeps its moments."]}, "run_times": {"relaxation_and_ground_state": ["The learned potential PET-MAD, first guess at the structure, which DFT may not use (17 atoms): 15 s on 4 vCPUs (AMD EPYC).", "Our DFT code, r²SCAN single point, 4 runs (17 atoms): from 18 s (3×3×3 k-mesh, spin-polarised) to 27 s (128 k-points, light settings) on 4 vCPUs (Intel Xeon), summing to 92 s.", "Our DFT code, r²SCAN single point, 4 runs (spin-polarised, light settings): from 8 s (17 atoms, 5×5×5 k-mesh) to 46 s (34 atoms, 64 k-points) on 16 vCPUs, summing to 94 s.", "Our DFT code, r²SCAN relaxation, 5 runs: from 7 s (17 atoms, 6×6×6 k-mesh, 3 steps) to 3.1 min (34 atoms, 50 k-points, spin-polarised, 5 steps) on 16 vCPUs (Intel Xeon), summing to 7.4 min.", "Our DFT code, r²SCAN single point with band energies (17 atoms, 5×5×5 k-mesh, bands at 35 k-points): 23 s on 16 vCPUs (Intel Xeon).", "Our DFT code, r²SCAN single point with density of states (17 atoms, 4×4×4 k-mesh, 8×8×8 k-mesh for the density of states): 13 s on 16 vCPUs (Intel Xeon).", "Our DFT code, r²SCAN+SOC single point with density of states (17 atoms, 4×4×4 k-mesh, 8×8×8 k-mesh for the density of states): 59 s on 16 vCPUs (Intel Xeon).", "Together these used 2.9 vCPU-hours."]}}